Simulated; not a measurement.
{"formula": "NaGeSbO5", "space_group": "Pna2_1", "property": "effective masses", "method": {"name": "r²SCAN without spin–orbit coupling or phonons, as the bare bands' conductivity masses, averaged over each edge's carriers at 300 K", "program": "The DFT code and BoltzTraP2 26.3.1", "known_error": "We have no test on bands as narrow as its holes', whose masses depend strongly on the functional, and whose real carriers often hop as small polarons, while in our tests the electrons' masses of 12 semiconductors were 8% off HSE06's."}, "notes": ["A carrier's mass is the harmonic mean over directions.", "The distance to the next band is the least at one k-point, among the states within 0.1 eV of the edge.", "Values are capped at 50 mₑ. A heavier mass is only rough, and the interpolation's noise can make it far too light.", "The remaining notes are on the crystal's structure and ground state.", "A real form can lie above another if it is made at high pressure or temperature. DFT can also misrank two forms, as r²SCAN puts rutile above anatase, and hcp Co above bcc.", "The gap in r²SCAN is typically 20 to 30% too narrow, by our tests."], "caution": "The crystal's structure or ground state is in some doubt; see the notes after the results.", "structure": {"cell": {"a": 13.027, "b": 6.419, "c": 10.76}, "sites": [["Na", "4a", 0.0992, 0.2259, 0], ["Na", "4a", 0.1605, 0.8006, 0.323], ["Ge", "4a", 0.0189, 0.3141, 0.3329], ["Ge", "4a", 0.188, 0.0403, 0.5994], ["Sb", "4a", 0.1147, 0.534, 0.5881], ["Sb", "4a", 0.2259, 0.7793, 0.8621], ["O", "4a", 0.0141, 0.4054, 0.179], ["O", "4a", 0.0287, 0.5306, 0.4321], ["O", "4a", 0.0797, 0.8619, 0.8715], ["O", "4a", 0.0968, 0.2366, 0.6162], ["O", "4a", 0.1168, 0.8313, 0.544], ["O", "4a", 0.1316, 0.1682, 0.345], ["O", "4a", 0.1952, 0.5577, 0.741], ["O", "4a", 0.2095, 0.5691, 0.9945], ["O", "4a", 0.242, 0.4969, 0.4875], ["O", "4a", 0.247, 0.5018, 0.2399]], "relaxed_in": "r²SCAN", "starting_structure": "a measured one from the Crystallography Open Database"}, "values": {"electron_mass_mₑ": 0.4, "electron_masses_by_direction_mₑ": {"along c": 0.37, "along a": 0.41, "along b": 0.42}, "electron_density_of_states_mass_mₑ": 0.39, "effective_density_of_conduction_states_at_300_K_per_cm3": 6.2e+18, "conduction_bottom_at": "Γ", "distance_to_the_next_conduction_band_eV": 0.92, "hole_mass_mₑ": 11, "hole_masses_by_direction_mₑ": {"along c": 4.1, "along b": 49, "along a": "over 50"}, "hole_density_of_states_mass_mₑ": 15, "effective_density_of_valence_states_at_300_K_per_cm3": 1.5e+21, "valence_top_at": "Γ", "distance_to_the_next_valence_band_eV": 0.0}, "ground_state": {"method": "r²SCAN", "program": "dft", "energy_above_hull_meV_per_atom": 37, "magnetic_order": "none"}, "notes_on_the_results": {"notes": ["Holes, whose edge lies at Γ: 4.11 mₑ along c, 49.1 along b and 77 along a, with a harmonic mean of 10.8. Their density-of-states mass, with all bands and valleys, is 15.1 mₑ. At the edge's own wavevector, the next band lies 0.04 eV lower. Among the states within 0.1 eV of the edge, that vertical distance falls to zero.", "The remaining notes are on the crystal's structure and ground state.", "The crystal lies 37 meV per atom above another structure of this formula, a measured one (COD 1534480) in space group C2/c."]}, "run_times": {"this_property": ["r²SCAN single point with band energies, 7 runs (64 atoms, 12 k-points): from 27 s (bands at 1 k-point) to 8.9 min (bands at 320 k-points) on 16 vCPUs (Intel Xeon), summing to 28 min.", "BoltzTraP2, band interpolation and Boltzmann transport (64 atoms, 19 bands, 310 irreducible k-points): 7 s on 4 vCPUs (Intel Xeon).", "Together these used 7.4 vCPU-hours."]}}